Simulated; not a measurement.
{"formula": "Co3O4", "space_group": "Fd-3m", "property": "the electronic and static permittivities, Born charges and optical vibrations at Γ", "method": {"name": "the dielectric response, starting from the crystal as relaxed in BLYP", "program": "our DFT code", "run_in": "BLYP", "as_run": ["Our DFT code calculated the response to a field and the vibrations at Γ by perturbation theory in BLYP, for the relaxed crystal, in its magnetic order."], "by_quantity": ["birefringence: BLYP, of the electrons alone, at long wavelengths; in size", "refractive index: BLYP, of the electrons alone, at long wavelengths"], "in_general": "Perturbation theory gives the electronic permittivity and, except in most magnets, the Born charges. Where it can't take the ground state's functional, another stands in. Harmonic vibrations give the ions' part. Against measurements, r²SCAN's electronic permittivity was typically 5% off (HSE06's 2%), at worst 31% high or 66% low, and the top frequency 3%. Across 120 crystals, r²SCAN's static permittivity was typically 4% off below 20, and 21% above. Our DFT code gives the electrons' response and force constants. A repeat uses VASP. Our own scripts take slopes where runs give only forces or Berry phases, impose symmetry and sum rules, find the modes, and apply Gonze and Lee's formulas.", "caveats": ["In our tests r²SCAN's ε∞ was 7% above measurement in GaAs, but 29% in Cu₂O, whose band edge has d states."]}, "notes": ["Our DFT code calculated the response to a field and the vibrations at Γ by perturbation theory in BLYP, for the relaxed crystal, in its magnetic order."], "caution": "Some of these results are doubtful; see the notes after them.", "structure": {"origin_choice": 2, "cell": {"a": 8.205}, "sites": [["Co", "8a", 0.125, 0.125, 0.125], ["Co", "16d", 0.5, 0.5, 0.5], ["O", "32e", 0.263, 0.263, 0.263]], "relaxed_in": "BLYP", "starting_structure": "a measured one from the Crystallography Open Database"}, "values": {"electronic_permittivity": 20.59, "static_permittivity": 25.0, "refractive_index": 4.537, "birefringence": 0, "lowest_optical_vibration_at_Γ_in_cm⁻¹": 180, "highest_vibration_at_Γ_without_the_longitudinal_shift_in_cm⁻¹": 605, "highest_vibration_at_Γ_with_the_longitudinal_shift_in_cm⁻¹": 605}, "notes_on_the_results": {"notes": ["Electronic permittivity ε∞, with the ions held: 20.59. Well below the gap and above the vibrations, the mean gives a refractive index of 4.537. In BLYP, whose gaps are usually too narrow, the least direct gap is only 0.45 eV, so the index and the figures that follow from it may be too large. In our tests r²SCAN's ε∞ was 7% above measurement in GaAs, but 29% in Cu₂O, whose band edge has d states.", "Born charges in e, as means over directions: Co1 +2.55, Co2 +2.53 (principal values +2.04, +2.04 and +3.52), O −1.90 (principal values −2.01, −2.01 and −1.69).", "Static permittivity, with the ions free and the cell held: 25.0. Of the 4.44 that the ions add to the mean, 3.08 comes from the vibration at 505 cm⁻¹ (kinetic energy 68% O and 32% Co) and 1.11 from that at 210 cm⁻¹ (90% Co and 10% O). The polar vibrations' mean frequency, weighted by what each adds and taken over inverse squares, is 339 cm⁻¹.", "Optical vibrations at Γ, without the longitudinal shift, in cm⁻¹: 180 (×3), 210* (×3), 226 (×3), 328 (×2), 357* (×3), 406 (×3), 434, 436 (×2), 465 (×3), 466 (×3), 494 (×2), 505* (×3), 546 (×3), 567* (×3), 602, 605. Those marked * are infrared-active. The lowest one's kinetic energy is 93% Co, and the highest one's 100% O. With the field that a long polar wave brings, the polar vibrations reach 572 cm⁻¹ at most, so the highest frequency is still the 605 of one that isn't polar."], "on_the_method": {"caveats": ["In BLYP, whose gaps are usually too narrow, the least direct gap is only 0.45 eV, so the index and the figures that follow from it may be too large."]}}, "run_times": {"this_calculation": ["Our DFT code, BLYP DFPT Γ-point phonons, permittivity and Born charges with their ground state (14 atoms, 7×7×7 k-mesh, 12×12×12 k-mesh for the field's response in a reduced basis, spin-polarised): 4.7 min on 16 vCPUs (AMD EPYC)."]}}